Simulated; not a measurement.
{"formula": "YRu2Ge2B", "space_group": "P4/mmm", "property": "Mössbauer parameters", "of": {"nucleus": "99Ru"}, "method": {"name": "r²SCAN", "program": "dft", "known_error": "In our tests its isomer shifts missed 11 measured ones by 0.06 mm/s on average, of a range of 1.9."}, "notes": ["The parameters are for atoms at rest. Velocities are for the γ ray of 89.4 keV. The coupling is eQVzz, for the excited level's tabulated quadrupole moment Q of +231 mb (Stone, IAEA, INDC(NDS)-0833, 2021).", "The isomer shift is against Ru metal, from the density at the nucleus by a straight line that is fitted to the measured shifts of 11 sites. Four of those are complex ions, which we calculated in salts of our own choice. We haven't compared this nucleus's calculated couplings with measured ones."], "structure": {"cell": {"a": 4.135, "c": 5.447}, "sites": [["Y", "1a", 0, 0, 0], ["Ru", "2e", 0, 0.5, 0.5], ["Ge", "2h", 0.5, 0.5, 0.2213], ["B", "1b", 0, 0, 0.5]], "relaxed_in": "r²SCAN", "starting_structure": "a calculated one from the Alexandria database"}, "values": {"sites": {"Ru": {"isomer_shift_mm_per_s": -0.44, "quadrupole_coupling_mm_per_s": 0.31, "Vzz_1e21_V_per_m2": 4.03, "asymmetry": 0.7, "Vzz_axis": "at right angles to c"}}}, "ground_state": {"method": "r²SCAN", "program": "dft", "energy_above_hull_meV_per_atom": 91, "magnetic_order": "none"}, "notes_on_the_results": {"notes": ["By Löwdin's projections, Ru's d orbitals hold 7.38 electrons, and dxy + dx²−y² − (dxz + dyz)/2 − dz² is +0.01, with z along the axis of Vzz. These counts move charge from anions to cations, so they compare only between sites with like neighbours, and to about 0.03 electron. A positive imbalance makes Vzz more positive, but uneven p orbitals, which aren't counted, often outweigh it."]}, "run_times": {"this_property": ["r²SCAN single point with electric field gradients (6 atoms, 4,312 k-points): 10 s on 16 vCPUs (Intel Xeon).", "r²SCAN single point with electric field gradients (6 atoms, 1,936 k-points): 24 s on 4 vCPUs (Intel Xeon).", "r²SCAN single point (6 atoms, 972 k-points): 32 s on 4 vCPUs (Intel Xeon).", "Together these used 6.4 vCPU-minutes."]}}